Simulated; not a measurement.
{"series": "Guests making the same hops into vacancies of amorphous Ru₄₆W₂₈N₂₆: hop 2, between sites of W", "what_changes": "the guest", "about": "These values are gathered from the members' own records, and the series may have further members that aren't given here. A pair of members is compared in the methods that have both. The methods disagree on it if two put it in opposite orders, each by more than any stated margin, and it's otherwise too close to tell if one is within that margin. Signs are counted likewise. A percentage is null where the mean size is within the margin. Agreement between methods doesn't show that they're right.", "quantities": [{"quantity": "the energy of putting the guest on that site, against both elements, in eV", "methods_and_checks": ["Plane-wave PAW DFT, on paths that a learned potential proposed, in cells of 100 to 120 atoms that learned potentials quenched. The other methods are single points on them, and PBEsol's and RPBE's are scaled to their own volumes. This sort of host hasn't been checked. In metallic glasses, changes between guests in the main method's mean activation over the host's own atom missed those in measured activation energies of diffusion by 105% of their size. Sites differ, and one guest's barriers in one host scatter by a median 60% of their mean."], "members": [{"member": "Li", "r²SCAN": 0.06, "PBEsol": 0.39, "RPBE": 0.05}, {"member": "Be", "r²SCAN": 0.4, "PBEsol": 0.66, "RPBE": 0.35}, {"member": "B", "note": "With no vacancy beside it, the guest slid 1.0 Å off the site.", "r²SCAN": 1.49, "PBEsol": 1.74, "RPBE": 1.41}, {"member": "Na", "r²SCAN": 1.49, "PBEsol": 1.93, "RPBE": 1.67}, {"member": "Mg", "r²SCAN": -0.27, "PBEsol": 0.03, "RPBE": -0.18}, {"member": "Al", "r²SCAN": -0.58, "PBEsol": -0.33, "RPBE": -0.51}, {"member": "Si", "r²SCAN": 0.47, "PBEsol": 0.46, "RPBE": 0.43}, {"member": "P", "r²SCAN": 1.2, "PBEsol": 1.26, "RPBE": 1.2}, {"member": "K", "r²SCAN": 3.92, "PBEsol": 4.19, "RPBE": 4.17}, {"member": "Ti", "r²SCAN": -2.32, "PBEsol": -2.11, "RPBE": -2.08}, {"member": "V", "r²SCAN": -1.15, "PBEsol": -0.97, "RPBE": -1.02}, {"member": "Cr"}, {"member": "Mn"}, {"member": "Fe"}, {"member": "Co"}, {"member": "Ni"}, {"member": "Cu", "r²SCAN": 1.44, "PBEsol": 1.67, "RPBE": 1.37}, {"member": "Zn", "r²SCAN": 0.9, "PBEsol": 1.18, "RPBE": 0.93}, {"member": "Ga", "r²SCAN": 0.73, "PBEsol": 0.91, "RPBE": 0.75}, {"member": "Ge", "r²SCAN": 1.47, "PBEsol": 1.45, "RPBE": 1.36}, {"member": "Y", "r²SCAN": -1.34, "PBEsol": -1.16, "RPBE": -1.15}, {"member": "Zr", "r²SCAN": -2.22, "PBEsol": -2.06, "RPBE": -2.04}, {"member": "Nb", "r²SCAN": -1.49, "PBEsol": -1.33, "RPBE": -1.34}, {"member": "Mo", "r²SCAN": -0.14, "PBEsol": -0.1, "RPBE": -0.11}, {"member": "Ru", "r²SCAN": 1.14, "PBEsol": 1.23, "RPBE": 1.08}, {"member": "Rh", "r²SCAN": 1.2, "RPBE": 1.13}, {"member": "Pd", "r²SCAN": 1.52, "PBEsol": 1.6, "RPBE": 1.42}, {"member": "Ag", "r²SCAN": 2.22, "PBEsol": 2.34, "RPBE": 2.12}, {"member": "In", "r²SCAN": 1.4, "PBEsol": 1.68, "RPBE": 1.59}, {"member": "Sn", "r²SCAN": 1.7, "PBEsol": 1.83, "RPBE": 1.73}, {"member": "Sb", "r²SCAN": 2.45, "PBEsol": 2.4, "RPBE": 2.35}, {"member": "La", "r²SCAN": 0.37, "PBEsol": 0.5, "RPBE": 0.36}, {"member": "Hf", "r²SCAN": -2.31, "PBEsol": -2.11, "RPBE": -2.07}, {"member": "Ta", "r²SCAN": -1.58, "PBEsol": -1.42, "RPBE": -1.43}, {"member": "Re", "r²SCAN": 0.84, "PBEsol": 0.86, "RPBE": 0.81}, {"member": "Ir", "r²SCAN": 1.59, "PBEsol": 1.64, "RPBE": 1.5}, {"member": "Pt", "r²SCAN": 1.6, "PBEsol": 1.75, "RPBE": 1.53}, {"member": "Au", "r²SCAN": 2.23, "PBEsol": 2.28, "RPBE": 2.07}]}, {"quantity": "the guest's binding to the vacancy, positive where they attract, in eV", "methods_and_checks": ["Plane-wave PAW DFT, on paths that a learned potential proposed, in cells of 100 to 120 atoms that learned potentials quenched. The other methods are single points on them, and PBEsol's and RPBE's are scaled to their own volumes. This sort of host hasn't been checked. In metallic glasses, changes between guests in the main method's mean activation over the host's own atom missed those in measured activation energies of diffusion by 105% of their size. Sites differ, and one guest's barriers in one host scatter by a median 60% of their mean."], "members": [{"member": "Li", "note": "The guest's places with and without the vacancy are 2.4 Å apart, so the difference between two sites would count as binding."}, {"member": "Be", "note": "The guest's places with and without the vacancy are 1.5 Å apart, so the difference between two sites might count as binding."}, {"member": "B", "note": "The guest's places with and without the vacancy are 1.5 Å apart, so the difference between two sites might count as binding."}, {"member": "Na", "r²SCAN": -0.75, "PBEsol": -0.82, "RPBE": -0.57}, {"member": "Mg", "r²SCAN": -0.7, "PBEsol": -0.9, "RPBE": -0.65}, {"member": "Al", "note": "The pair falls from its start with hardly any barrier, so that is no resting place."}, {"member": "Si", "note": "The guest's places with and without the vacancy are 1.2 Å apart, so the difference between two sites might count as binding."}, {"member": "P", "note": "The guest's places with and without the vacancy are 1.5 Å apart, so the difference between two sites might count as binding."}, {"member": "K", "note": "The guest's places with and without the vacancy are 2.7 Å apart, so the difference between two sites would count as binding."}, {"member": "Ti", "r²SCAN": -0.36, "PBEsol": -0.48, "RPBE": -0.37}, {"member": "V", "r²SCAN": -0.15, "PBEsol": -0.2, "RPBE": -0.15}, {"member": "Cr"}, {"member": "Mn"}, {"member": "Fe"}, {"member": "Co"}, {"member": "Ni"}, {"member": "Cu", "r²SCAN": -0.86, "PBEsol": -0.89, "RPBE": -0.76}, {"member": "Zn", "r²SCAN": -0.85, "PBEsol": -0.98, "RPBE": -0.74}, {"member": "Ga", "r²SCAN": -0.75, "PBEsol": -0.78, "RPBE": -0.62}, {"member": "Ge", "r²SCAN": -0.66, "PBEsol": -0.63, "RPBE": -0.51}, {"member": "Y", "note": "The pair falls from its start with hardly any barrier, so that is no resting place."}, {"member": "Zr", "r²SCAN": -0.16, "PBEsol": -0.4, "RPBE": -0.19}, {"member": "Nb", "r²SCAN": -0.19, "PBEsol": -0.26, "RPBE": -0.19}, {"member": "Mo", "r²SCAN": -0.12, "PBEsol": -0.1, "RPBE": -0.11}, {"member": "Ru", "r²SCAN": -0.14, "PBEsol": -0.12, "RPBE": -0.32}, {"member": "Rh", "r²SCAN": -0.39, "PBEsol": -0.4, "RPBE": -0.53}, {"member": "Pd", "r²SCAN": -0.62, "PBEsol": -0.74}, {"member": "Ag", "r²SCAN": -0.75, "PBEsol": -0.87, "RPBE": -0.69}, {"member": "In", "PBEsol": -0.65, "RPBE": -0.46}, {"member": "Sn", "note": "Beside the vacancy the guest led to an arrangement that is lower for the host's own atom too, and that gain would count as binding."}, {"member": "Sb", "note": "Beside the vacancy the guest led to an arrangement that is lower for the host's own atom too, and that gain would count as binding."}, {"member": "La", "note": "The guest's places with and without the vacancy are 1.3 Å apart, so the difference between two sites might count as binding."}, {"member": "Hf", "r²SCAN": -0.17, "PBEsol": -0.41, "RPBE": -0.2}, {"member": "Ta", "r²SCAN": -0.12, "PBEsol": -0.19, "RPBE": -0.12}, {"member": "Re", "r²SCAN": 0.09, "PBEsol": 0.13, "RPBE": -0.04}, {"member": "Ir", "r²SCAN": -0.25, "PBEsol": -0.25, "RPBE": -0.41}, {"member": "Pt", "r²SCAN": -0.55, "PBEsol": -0.59, "RPBE": -0.47}, {"member": "Au", "r²SCAN": -0.8, "PBEsol": -0.91, "RPBE": -0.74}]}, {"quantity": "the hop's barrier, in eV", "methods_and_checks": ["Plane-wave PAW DFT, on paths that a learned potential proposed, in cells of 100 to 120 atoms that learned potentials quenched. The other methods are single points on them, and PBEsol's and RPBE's are scaled to their own volumes. This sort of host hasn't been checked. In metallic glasses, changes between guests in the main method's mean activation over the host's own atom missed those in measured activation energies of diffusion by 105% of their size. Sites differ, and one guest's barriers in one host scatter by a median 60% of their mean."], "members": [{"member": "Li", "note": "From both sites the guest relaxed to within 1 Å of one place, so it makes no hop between them."}, {"member": "Be", "note": "Its record lists a doubt.", "r²SCAN": 0.28, "PBEsol": 0.18, "RPBE": 0.34}, {"member": "B", "note": "From both sites the guest relaxed to within 1 Å of one place, so it makes no hop between them."}, {"member": "Na", "r²SCAN": 0.19, "PBEsol": 0.14, "RPBE": 0.17}, {"member": "Mg", "r²SCAN": 0.21, "PBEsol": 0.34, "RPBE": 0.27}, {"member": "Al", "note": "The guest hardly rests at its start, as its path rises by under 0.05 eV, on the band or in the single points."}, {"member": "Si", "r²SCAN": 0.21, "PBEsol": 0.19, "RPBE": 0.27}, {"member": "P", "r²SCAN": 0.66, "PBEsol": 0.62, "RPBE": 0.7}, {"member": "K", "note": "From both sites the guest relaxed to within 1 Å of one place, so it makes no hop between them."}, {"member": "Ti", "r²SCAN": 0.61, "PBEsol": 0.71, "RPBE": 0.6}, {"member": "V", "r²SCAN": 0.64, "PBEsol": 0.77, "RPBE": 0.67}, {"member": "Cr"}, {"member": "Mn"}, {"member": "Fe"}, {"member": "Co"}, {"member": "Ni"}, {"member": "Cu", "r²SCAN": 0.22, "PBEsol": 0.32, "RPBE": 0.37}, {"member": "Zn", "r²SCAN": 0.34, "PBEsol": 0.48, "RPBE": 0.5}, {"member": "Ga", "r²SCAN": 0.35, "PBEsol": 0.54, "RPBE": 0.6}, {"member": "Ge", "r²SCAN": 0.72, "PBEsol": 0.86, "RPBE": 0.95}, {"member": "Y", "note": "The guest hardly rests at its start, as its path rises by under 0.05 eV, on the band or in the single points."}, {"member": "Zr", "r²SCAN": 0.86, "PBEsol": 0.92, "RPBE": 0.84}, {"member": "Nb", "r²SCAN": 1.06, "PBEsol": 1.16, "RPBE": 1.05}, {"member": "Mo", "r²SCAN": 1.16, "PBEsol": 1.29, "RPBE": 1.11}, {"member": "Ru", "r²SCAN": 1.08, "PBEsol": 1.18, "RPBE": 0.94}, {"member": "Rh", "r²SCAN": 0.88, "PBEsol": 1.02, "RPBE": 0.7}, {"member": "Pd", "r²SCAN": 0.96, "PBEsol": 1.04, "RPBE": 0.97}, {"member": "Ag", "r²SCAN": 1.1, "PBEsol": 1.21, "RPBE": 1.11}, {"member": "In", "PBEsol": 1.41, "RPBE": 1.32}, {"member": "Sn", "note": "Its record lists a doubt.", "r²SCAN": 1.02, "RPBE": 1.26}, {"member": "Sb", "r²SCAN": 1.59, "PBEsol": 1.52, "RPBE": 1.59}, {"member": "La", "note": "From both sites the guest relaxed to within 1 Å of one place, so it makes no hop between them."}, {"member": "Hf", "r²SCAN": 1.06, "PBEsol": 1.11, "RPBE": 1.01}, {"member": "Ta", "r²SCAN": 1.31, "PBEsol": 1.4}, {"member": "W", "r²SCAN": 1.44, "PBEsol": 1.56, "RPBE": 1.39}, {"member": "Re", "r²SCAN": 1.44, "PBEsol": 1.6, "RPBE": 1.29}, {"member": "Ir", "r²SCAN": 1.18, "PBEsol": 1.27, "RPBE": 1.04}, {"member": "Pt", "r²SCAN": 1.15, "PBEsol": 1.22, "RPBE": 1.18}, {"member": "Au", "r²SCAN": 1.41, "PBEsol": 1.5, "RPBE": 1.44}]}, {"quantity": "the energy of forming the vacancy beside the guest and making the hop, over that for the host's own atom, in eV", "methods_and_checks": ["Plane-wave PAW DFT, on paths that a learned potential proposed, in cells of 100 to 120 atoms that learned potentials quenched. The other methods are single points on them, and PBEsol's and RPBE's are scaled to their own volumes. This sort of host hasn't been checked. In metallic glasses, changes between guests in the main method's mean activation over the host's own atom missed those in measured activation energies of diffusion by 105% of their size. Sites differ, and one guest's barriers in one host scatter by a median 60% of their mean."], "members": [{"member": "Li", "note": "From both sites the guest relaxed to within 1 Å of one place, so it makes no hop between them."}, {"member": "Be", "note": "The guest's places with and without the vacancy are 1.5 Å apart, so the difference between two sites might count as binding."}, {"member": "B", "note": "From both sites the guest relaxed to within 1 Å of one place, so it makes no hop between them."}, {"member": "Na", "r²SCAN": -0.5, "PBEsol": -0.6, "RPBE": -0.65}, {"member": "Mg", "r²SCAN": -0.53, "PBEsol": -0.33, "RPBE": -0.47}, {"member": "Al", "note": "The guest hardly rests at its start, as its path rises by under 0.05 eV, on the band or in the single points."}, {"member": "Si", "note": "The guest's places with and without the vacancy are 1.2 Å apart, so the difference between two sites might count as binding."}, {"member": "P", "note": "The guest's places with and without the vacancy are 1.5 Å apart, so the difference between two sites might count as binding."}, {"member": "K", "note": "From both sites the guest relaxed to within 1 Å of one place, so it makes no hop between them."}, {"member": "Ti", "r²SCAN": -0.47, "PBEsol": -0.37, "RPBE": -0.42}, {"member": "V", "r²SCAN": -0.65, "PBEsol": -0.59, "RPBE": -0.57}, {"member": "Cr"}, {"member": "Mn"}, {"member": "Fe"}, {"member": "Co"}, {"member": "Ni"}, {"member": "Cu", "r²SCAN": -0.36, "PBEsol": -0.35, "RPBE": -0.26}, {"member": "Zn", "r²SCAN": -0.25, "PBEsol": -0.1, "RPBE": -0.15}, {"member": "Ga", "r²SCAN": -0.33, "PBEsol": -0.25, "RPBE": -0.17}, {"member": "Ge", "r²SCAN": -0.06, "PBEsol": -0.07, "RPBE": 0.07}, {"member": "Y", "note": "The guest hardly rests at its start, as its path rises by under 0.05 eV, on the band or in the single points."}, {"member": "Zr", "r²SCAN": -0.42, "PBEsol": -0.25, "RPBE": -0.36}, {"member": "Nb", "r²SCAN": -0.19, "PBEsol": -0.14, "RPBE": -0.16}, {"member": "Mo", "r²SCAN": -0.16, "PBEsol": -0.17, "RPBE": -0.17}, {"member": "Ru", "r²SCAN": -0.22, "PBEsol": -0.27, "RPBE": -0.13}, {"member": "Rh", "r²SCAN": -0.16, "PBEsol": -0.14, "RPBE": -0.16}, {"member": "Pd", "r²SCAN": 0.15, "PBEsol": 0.21, "RPBE": 0.15}, {"member": "Ag", "r²SCAN": 0.4, "PBEsol": 0.53, "RPBE": 0.41}, {"member": "In", "r²SCAN": 0.41, "PBEsol": 0.49, "RPBE": 0.38}, {"member": "Sn", "note": "Beside the vacancy the guest led to an arrangement that is lower for the host's own atom too, and that gain would count as binding."}, {"member": "Sb", "note": "Beside the vacancy the guest led to an arrangement that is lower for the host's own atom too, and that gain would count as binding."}, {"member": "La", "note": "From both sites the guest relaxed to within 1 Å of one place, so it makes no hop between them."}, {"member": "Hf", "r²SCAN": -0.21, "PBEsol": -0.05, "RPBE": -0.18}, {"member": "Ta", "r²SCAN": -0.01, "PBEsol": 0.03, "RPBE": 0.01}, {"member": "Re", "r²SCAN": -0.09, "PBEsol": -0.09, "RPBE": -0.06}, {"member": "Ir", "r²SCAN": 0.0, "PBEsol": -0.05, "RPBE": 0.06}, {"member": "Pt", "r²SCAN": 0.26, "PBEsol": 0.25, "RPBE": 0.26}, {"member": "Au", "r²SCAN": 0.77, "PBEsol": 0.84, "RPBE": 0.79}]}]}